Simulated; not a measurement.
{"formula": "Cs2Hg3CdF12", "space_group": "R-3m", "property": "magnetic ground state among collinear orders", "method": {"name": "r²SCAN", "program": "dft", "known_error": "On oxides and halides that come out as metals without a U in our tests, it told rightly whether a magnet has a net moment or is an antiferromagnet in 25 of 44, and gave moments to 32 of 38 that have no magnetic order. Its competing phases and elements may have used any of our builds. Put on one zero, their energies agreed within 0.13 meV per atom in nine of ten, but about one magnetic run in fifty ended in another state."}, "notes": ["The moments are spins alone, and a site's is that within a sphere whose radius is about 0.4 of its atom's shortest bond.", "A label such as F1 counts that element's sites, in the structure's order.", "The values with spin–orbit coupling rest on a further run, with no atom moved and the spins started along c. All the others leave it out.", "Without a U, r²SCAN can turn an insulating oxide or halide with moments into a metal.", "r²SCAN can give a metal moments that are too large, or that the real one lacks, and can choose the wrong order."], "caution": "Some of these results are doubtful; see the notes after them.", "values": {"magnetic_order": "antiferromagnetic", "kind_of_order_is_decided_in_this_method": false, "net_moment_μB_per_formula_unit": 0.0, "site_moments_μB": {"Hg": [0.2, -0.2], "F1": [0.12, -0.12], "F2": [0.08, -0.08]}, "with_spin_orbit": {"sizes_of_spin_moments_μB": {"Hg": 0.19}}, "without_it_on_the_same_k_points": {"sizes_of_spin_moments_μB": {"Hg": 0.2}}, "list_of_orders": [{"order": "parallel spins", "energy_meV_per_magnetic_atom": 0}, {"order": "the ground state's order (spins opposed in all of the Hg–Hg pairs at 6.85 Å and none at 7.11 Å)", "energy_meV_per_magnetic_atom": 1.9}, {"order": "spins opposed in none of the Hg–Hg pairs at 6.85 Å and all at 7.11 Å (0.2 μB on only 2/3 of the Hg)", "energy_meV_per_magnetic_atom": 15.8}, {"order": "another order (0.2 μB on only 1/3 of the Hg)", "energy_meV_per_magnetic_atom": 26}]}, "structure": {"cell": {"a": 8.209, "c": 19.265}, "sites": [["Cs", "6c", 0, 0, 0.3438], ["Hg", "9d", 0.5, 0, 0.5], ["Cd", "3a", 0, 0, 0], ["F", "18h", 0.1258, 0.8742, 0.1983], ["F", "18h", 0.1331, 0.8669, 0.9424]], "relaxed_in": "r²SCAN", "starting_structure": "a calculated one from the Alexandria database"}, "ground_state": {"method": "r²SCAN", "program": "dft", "energy_above_hull_meV_per_atom": 59}, "notes_on_the_results": {"notes": ["By their coarse meshes of k-points, the list's energies can be several meV off.", "The magnetic order is undecided, since the lowest states are too close to rank with confidence. One of them has a net moment of 2.0 μB per formula unit, and the values are for another. Spins are parallel out to 4.10 Å, and opposed in all of the Hg–Hg pairs at 6.85 Å and in none at 7.11 Å. The spins form alternating (001) layers, 6.4 Å apart.", "This is the lowest state found from eight collinear starts. The list's distances and energies, per Hg, are from rougher runs with fewer k-points, on the structure relaxed from parallel spins. With the full k-points, and relaxed only where that promised a gain, this state lies 1.7 meV per Hg below parallel spins. Relaxing this order promised next to no gain, so its structure is the one to which the parallel start relaxed. The list leaves out the state without moments, which lies at +30.", "The ground state's Fermi level lies about 0.5 eV below a gap of about 2.4 eV, with 4 holes between them for every 36 atoms."]}}